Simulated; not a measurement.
{"formula": "LaPtP", "space_group": "P-6m2", "property": "Bader charges", "method": {"name": "r²SCAN, with Bader's analysis of the density", "program": "our DFT code", "known_error": "In our tests on over 100 crystals, our DFT code's and VASP's mean charges of an element differed by 0.01 e in the median, and by about 0.3 e at most, in perchlorates, where our DFT code's match a calculation with all the electrons."}, "notes": ["A Bader charge is not an oxidation state: in a salt it's usually smaller, and in an alloy it also counts how the atoms share the space.", "Our own script averages the atoms' charges, and gives any maximum of the density on a bond between two like atoms of a non-metal or metalloid to those atoms.", "Electrons between the atoms, as in an electride, count as an atom's unless the density has a maximum there.", "The values leave out spin–orbit coupling."], "structure": {"cell": {"a": 4.23, "c": 4.109}, "sites": [["La", "1a", 0, 0, 0], ["Pt", "1d", "1/3", "2/3", 0.5], ["P", "1f", "2/3", "1/3", 0.5]], "relaxed_in": "r²SCAN", "starting_structure": "a calculated one from the Alexandria database"}, "values": {"mean_charges_e": {"La": 1.7, "Pt": -0.95, "P": -0.75}, "mean_basin_volumes_Å3": {"La": 20.4, "Pt": 23.4, "P": 19.9}}, "ground_state": {"method": "r²SCAN", "program": "our DFT code", "energy_above_hull_meV_per_atom": 0, "magnetic_order": "none"}, "run_times": {"this_property": ["Our DFT code, r²SCAN single point with Bader charges (3 atoms, 16×16×16 k-mesh): 16 s on 4 vCPUs (AMD EPYC)."]}}